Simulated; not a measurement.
{"formula": "MgPtAl2", "space_group": "Cmcm", "property": "electric field gradients and quadrupole couplings", "method": {"name": "r²SCAN", "program": "dft", "known_error": "These runs use's own PAW data, which differ from the ground state's."}, "notes": ["The gradients are for atoms at rest. Vzz is the tensor's principal value of largest size. A coupling is the size of eQVzz/h, for the isotope's tabulated quadrupole moment Q (Stone, IAEA, INDC(NDS)-0833, 2021).", "Spin–orbit coupling is left out, which can move the gradients at and beside Pt. In our tests it moved some heavy elements' by next to nothing, and Bi's in Bi₂Se₃ by over half.", "We haven't compared a gradient at Pt with measurement, so the known error doesn't cover it."], "caution": "Some of these results are doubtful; see the notes after them.", "structure": {"cell": {"a": 4.035, "b": 9.259, "c": 7.356}, "sites": [["Mg", "4c", 0, 0.0665, 0.25], ["Pt", "4c", 0, 0.7813, 0.25], ["Al", "8f", 0, 0.3527, 0.0533]], "relaxed_in": "r²SCAN", "starting_structure": "a calculated one from the Alexandria database"}, "values": {"sites": {"Mg": {"Vzz_1e21_V_per_m2": 2.59, "asymmetry": 0.99, "isotope": "25Mg", "quadrupole_coupling_size_MHz": 12.4, "highest_NQR_line_MHz": 3.3}, "Pt": {"Vzz_1e21_V_per_m2": 11.4, "asymmetry": 0.16, "Vzz_axis": "along b (towards a neighbouring Mg)"}, "Al": {"Vzz_1e21_V_per_m2": 1.57, "asymmetry": 0.12, "isotope": "27Al", "quadrupole_coupling_size_MHz": 5.58, "highest_NQR_line_MHz": 1.67}}}, "ground_state": {"method": "r²SCAN", "program": "dft", "energy_above_hull_meV_per_atom": 0, "magnetic_order": "none"}, "notes_on_the_results": {"notes": ["By Löwdin's projections in the DFT code, Pt's d orbitals hold 9.15 electrons, and dxy + dx²−y² − (dxz + dyz)/2 − dz² is −0.09, with z along the axis of Vzz. These counts move charge from anions to cations, so they compare only between sites with like neighbours, and to about 0.03 electron. A positive imbalance makes Vzz more positive, but uneven p orbitals, which aren't counted, often outweigh it.", "The gradient at Pt is what is left of large parts that cancel.", "At Mg and Al, a coarser mesh of k-points may change the gradient by up to a quarter, or by 0.04 × 10²¹ V/m² where it is small.", "Where the asymmetry is near 1, Vzz's sign and axis say little."]}, "run_times": {"this_property": ["r²SCAN single point with electric field gradients (8 atoms, 2,880 k-points): 56 s on 4 vCPUs (Intel Xeon).", "r²SCAN single point with electric field gradients on a coarser k-mesh as a check (8 atoms, 1,512 k-points): 45 s on 4 vCPUs (Intel Xeon).", "r²SCAN single point (8 atoms, 800 k-points): 22 s on 4 vCPUs (AMD EPYC).", "Together these used 8.2 vCPU-minutes."]}}